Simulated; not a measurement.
{"formula": "YRhAg2", "space_group": "I4/mmm", "property": "plasma frequency and Fermi velocity", "method": {"name": "r²SCAN", "program": "The DFT code and BoltzTraP2 26.3.1", "known_error": "In our tests on 28 metals, its plasma frequencies missed the measured ones by 13% in the median and were mostly too high, most of all in the magnets Fe and FeSn, at 1.7 and 2.6 times the measured."}, "notes": ["BoltzTraP2 interpolated the bands from 264 irreducible k-points. The sums over the Fermi surface are at 300 K, without spin–orbit coupling. The plasma frequency is Drude's, unscreened. All electrons are taken to have one mean free path λ, which isn't calculated. Correlations that make electrons heavier are left out."], "structure": {"cell": {"a": 3.957, "c": 9.338}, "sites": [["Y", "2a", 0, 0, 0], ["Rh", "2b", 0, 0, 0.5], ["Ag", "4d", 0, 0.5, 0.25]], "relaxed_in": "r²SCAN", "starting_structure": "a calculated one from the Alexandria database"}, "values": {"plasma_frequency_eV": 4.35, "rms_fermi_velocity_1e5_m_per_s": 6.6, "resistivity_times_mean_free_path_1e-16_ohm_m2": 17.9, "lowest_plasma_frequency_eV": 4.1, "highest_plasma_frequency_eV": 4.81, "resistivity_times_mean_free_path_along_best_axis_1e-16_ohm_m2": 14.0, "resistivity_times_mean_free_path_along_worst_axis_1e-16_ohm_m2": 20.7}, "ground_state": {"method": "r²SCAN", "program": "dft", "energy_above_hull_meV_per_atom": 23, "magnetic_order": "none"}, "notes_on_the_results": {"notes": ["The plasma frequency is 4.10 eV in the ab plane and 4.81 along c, with a root mean square of 4.35. On their own k-mesh, these sums have 0.30 states per eV and atom at the Fermi level.", "The resistivity times λ is 20.7 × 10⁻¹⁶ Ω m² in the ab plane and 14.0 along c, with a harmonic mean of 17.9."]}, "run_times": {"this_property": ["r²SCAN single point with band energies, 3 runs (4 atoms, 600 k-points): from 8 s (bands at 100 k-points) to 15 s (bands at 320 k-points) on 4 vCPUs (AMD EPYC), summing to 34 s.", "BoltzTraP2, band interpolation and Boltzmann transport, 2 runs (4 atoms, 2 bands): 8 s (100 irreducible k-points) and 9 s (264 irreducible k-points) on 4 vCPUs (Intel Xeon).", "Together these used 3.4 vCPU-minutes."]}}